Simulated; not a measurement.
{"molecule": "MoO2Et", "what": "How ethyldioxomolybdenum ionises, takes up an electron and breaks into ions, in the gas", "formula": "C2H5MoO2", "ligands": {"Et": "ethyl"}, "about": "Each species is calculated as one molecule in vacuum, in its lowest form found. Molecules are chosen to fill series, and some have never been made.", "note": "MoO2Et has 1 further Mo–H contact at a bonding distance (2.01 Å).", "series": ["The ions of MoO2X, in the gas", "The ions of MoOₙEt, in the gas", "Ions by the loss of O from MoO2X, in the gas", "Ions by the loss of X from MoO2X, in the gas", "Ions by the loss of Et from MoOₙEt, in the gas"], "method": {"program": "PySCF 2.15.1, with density fitting. Our own code converges most of its orbitals, by direct minimisation, moves the atoms, and does some of its sums in a faster order.", "structures": "Relaxed in ωB97X-D3(BJ) and def2-TZVP (def2-SVP on C and H past 12 atoms), with core potentials beyond Kr, and with diffuse s and p functions for an anion. Differences of its forces gave the harmonic vibrations. Hirshfeld's charges and spins rest on spherical, spin-restricted Hartree–Fock atoms in their ground configurations, with fractional fillings.", "search": "A neutral's shapes, conformers and spins were searched with the learned potential OrbMol-v2, and then with DFT. Each ion was relaxed in its likely spins, first in def2-SVP, from the neutral's structure, from forms that the potential proposed and, with up to 8 atoms, from stretched and bent ones. It's the lowest form that any start reached, even if its bonds changed. Other isomers weren't searched for, and may lie lower.", "energies": "Differences of single points on those structures, with all electrons and scalar relativity (X2C), in x2c-TZVPPall with diffuse s, p and d functions (on H, x2c-TZVPall with a diffuse s). Each electronic state is the lowest found in ωB97X-D3(BJ), and the other methods start from it. Open shells are unrestricted, and so is a singlet where that was found to lower it. The main method is ωB97M-V, whose VV10 term is added after convergence, and B2GP-PLYP is a double hybrid. Each species has the spin that is lowest in ωB97M-V, unless all three other functionals put another lower. PBE0, and r²SCAN more so, tend to spread a hole or an extra electron too widely, which makes such ions too stable. An anion counts only if it holds its electron, in ωB97M-V and at its own structure, since the energy of one that doesn't depends on the basis.", "CCSD(T)": "On BHandHLYP's determinant of the same state, in x2c-QZVPPall with diffuse s to f functions (on H, x2c-TZVPPall with diffuse s and p). The empty orbitals are cut to the natural ones with fillings over about 10⁻⁴, and MP2 adds the rest. The valence is correlated, with the outer core of groups 1 to 12 and the filled d shell of groups 13 and 14. It isn't extrapolated to a complete basis.", "shared_terms": "Every method's value includes the same spin–orbit shift, from two-component X2C with Boettger's screening, in a split-valence basis, with 30% exact and 70% non-collinear Slater exchange, whose spin part is scaled where a transition metal's spin would otherwise change. In tests that scaling itself lowered a state by up to 0.14 eV (2% of an ionisation energy), and which states had it isn't recorded. The shift can also miss much of a degenerate level's lowering, which matters most in small radicals of heavy metals. Adiabatic values and thresholds are for 0 K, with the same unscaled zero-point energies. Vertical ones have none. An affinity is positive where the anion lies below the neutral.", "neutrals_whose_search_was_refined_in_PBE0-D3(BJ)_in_dft": ["MoO2Et", "MoO2", "C2H5"]}, "checks_against_measurements": ["On 24 measured vertical ionisation energies of transition metals' compounds (d⁰ and d¹⁰ halides and oxides, metallocenes and two carbonyls), ωB97M-V is off by a mean of 0.22 eV (2.3%), which passes the limit of 5% that was set beforehand, as do its trends. It had no case like this one, so this counts as unchecked.", "On 23 measured adiabatic ionisation energies of transition metals' compounds (small oxides, carbonyls, Cp compounds and three monofluorides), ωB97M-V is off by a mean of 0.22 eV (2.9%), which passes the limit of 5% that was set beforehand, as do its trends. It had no case like this one, so this counts as unchecked.", "On 36 measured adiabatic electron affinities of transition metals' compounds (mostly oxides and carbonyls, with only two halides), ωB97M-V is off by a mean of 0.20 eV (9.8%), which passes the limit of 12% that was set beforehand, as do its trends. It had no case like this one, so this counts as unchecked.", "On 14 measured vertical detachment energies (two thirds of them of metal halides' closed-shell anions), ωB97M-V is off by a mean of 0.13 eV (2.7%), but that is too few to judge. It gave no value for 1 more. Its mean signed error is -2.0%, and its largest is 0.22 eV. Its differences between related molecules are 17% off, and 5 of the 5 that are clearly not zero have the right sign. The other methods' mean errors are PBE0-D3(BJ) 11.1% on 14, r²SCAN-D4 15.0% on 14, B2GP-PLYP-D3(BJ) 5.4% on 14, CCSD(T) 1.2% on 14.", "On 16 measured thresholds of dissociative ionisation (of halomethanes, three hydrides and three carbonyls), ωB97M-V is off by a mean of 0.25 eV (2.1%), which passes the limit of 3% that was set beforehand, as do its trends. It had no case like this one, so this counts as unchecked.", "Vertical affinities and the other thresholds have no check of their own."], "check_of_the_search": "120 of these molecules, of up to 25 atoms, were drawn at random and calculated again from other starts, with twice the search. Of 63 main-group ones, 59 kept their ionisation energies and adiabatic affinity within 0.05 eV (about 0.5% of an ionisation energy), and in 1 a value changed by over 0.2 eV or only one search found the ion. Of 57 with a transition metal, 54 kept their ionisation energies and adiabatic affinity within 0.05 eV (about 0.5% of an ionisation energy), and in none a value changed by over 0.2 eV or only one search found the ion.", "check_in_a_second_code": "Psi4 1.11 repeated ωB97M-V's single points for 56 small molecules drawn at random, from its own first guess and with no search for the electronic state. Of 99 adiabatic ionisation energies and affinities, 88 agree within 0.02 eV (about 0.2% of an ionisation energy, or 1% of an affinity), and 9 differ by over 0.1 eV. In 8 of those Psi4's total energies are the higher, as they would be if it stopped in a higher state. The median difference is 0.3 meV. ", "doubts": ["Some of these results are doubtful; see the notes after them."], "ionisation": {"vertical_ionisation_energy": {"eV": {"ωB97M-V": 8.43, "PBE0-D3(BJ)": 8.41, "r²SCAN-D4": 8.28, "B2GP-PLYP-D3(BJ)": 8.05, "CCSD(T)": 8.24}, "agreement": "They agree on its sign, and span 0.38 eV (5% of ωB97M-V's).", "of_which_eV": {"spin–orbit": 0.0}}, "adiabatic_ionisation_energy": {"eV": {"ωB97M-V": 8.26, "PBE0-D3(BJ)": 8.24, "r²SCAN-D4": 8.18, "B2GP-PLYP-D3(BJ)": 7.99, "CCSD(T)": 8.15}, "agreement": "They agree on its sign, and span 0.27 eV (3% of ωB97M-V's).", "of_which_eV": {"zero-point": 0.01, "spin–orbit": 0.0}}, "the_ion's_relaxation_from_the_neutral's_structure_in_ωB97M-V_eV": -0.17, "the_orbital_that_is_emptied_in_ωB97M-V": {"percent_on": {"Mo 4d": 62, "O 2p": 18, "Mo 5s": 11}, "rms_radius_Å": 1.5, "without_that_electron_it_is_a": "singlet"}}, "attachment": {"vertical_electron_affinity": {"eV": {"ωB97M-V": 1.33, "PBE0-D3(BJ)": 1.17, "r²SCAN-D4": 1.06, "B2GP-PLYP-D3(BJ)": 1.14, "CCSD(T)": 1.28}, "agreement": "They agree on its sign, and span 0.27 eV (20% of ωB97M-V's).", "of_which_eV": {"spin–orbit": 0.0}}, "adiabatic_electron_affinity": {"the_ion_is": "rearranged", "eV": {"ωB97M-V": 2.73, "PBE0-D3(BJ)": 2.59, "r²SCAN-D4": 2.6, "B2GP-PLYP-D3(BJ)": 2.7, "CCSD(T)": 2.76}, "agreement": "They agree on its sign, and span 0.17 eV (6% of ωB97M-V's).", "of_which_eV": {"zero-point": 0.1, "spin–orbit": 0.0}}, "anion's_vertical_detachment_energy": {"the_ion_is": "rearranged", "eV": {"ωB97M-V": 3.53, "PBE0-D3(BJ)": 3.39, "r²SCAN-D4": 3.24, "B2GP-PLYP-D3(BJ)": 3.32, "CCSD(T)": 3.44}, "agreement": "They agree on its sign, and span 0.29 eV (8% of ωB97M-V's).", "of_which_eV": {"spin–orbit": 0.0}}, "the_ion's_relaxation_from_the_neutral's_structure_in_ωB97M-V_eV": -1.3, "the_extra_electron's_orbital_in_the_relaxed_anion_in_ωB97M-V": {"percent_on": {"C 2p": 38, "Mo 4d": 37, "O 2p": 18}, "rms_radius_Å": 1.7, "without_that_electron_it_is_a": "doublet"}, "notes": ["MoO2Et⁻ has 1 stretched or broken C–H bond (2.46 Å).", "A spectrum is unlikely to show the adiabatic value, since that form is so unlike the neutral, and a barrier may lie between them."]}, "breaking": {"a_threshold_is": "The least energy that an electron has to bring, for two parts at rest in their lowest forms. An ion can appear later than that, since no barrier or rate of breaking is calculated, and attachment happens only at the molecule's resonances, which aren't calculated either. A negative threshold means that the step gives out energy. To break a bond into neutrals or an ion pair, an electron usually has to excite the molecule first, which can take several eV more than the energy given. Only the breaks that are listed were calculated, and another, such as one within a ligand or the loss of H2 or HX, may need less.", "breaks": [{"parts": [{"species": "Mo(O)Et", "name": "ethyloxomolybdenum", "spins": {"Mo(O)Et": "quartet", "Mo(O)Et⁺": "singlet", "Mo(O)Et⁻": "triplet"}, "in_ωB97M-V_eV": {"adiabatic ionisation energy, to Mo(O)Et⁺ (rearranged)": 7.03, "adiabatic electron affinity": 1.03}, "notes": ["Mo(O)Et⁺ has 1 new Mo–H contact at a bonding distance (1.86 Å)."]}, {"species": "O", "name": "oxygen atom", "spins": {"O": "triplet", "O⁺": "quartet", "O⁻": "doublet"}, "in_ωB97M-V_eV": {"adiabatic ionisation energy": 13.79, "adiabatic electron affinity": 1.47}}], "thresholds": [{"bond dissociation energy at 0 K": "MoO2Et → Mo(O)Et + O", "eV": {"ωB97M-V": 6.65, "PBE0-D3(BJ)": 6.59, "r²SCAN-D4": 6.99, "B2GP-PLYP-D3(BJ)": 7.04, "CCSD(T)": 6.9}, "agreement": "They agree on its sign, and span 0.45 eV (7% of ωB97M-V's).", "of_which_eV": {"zero-point": -0.12, "spin–orbit": 0.0}}, {"dissociative ionisation": "e⁻ + MoO2Et → Mo(O)Et⁺ (rearranged) + O + 2 e⁻", "eV": {"ωB97M-V": 13.68, "PBE0-D3(BJ)": 13.9, "r²SCAN-D4": 14.33, "B2GP-PLYP-D3(BJ)": 14.08, "CCSD(T)": 14.05}, "agreement": "They agree on its sign, and span 0.65 eV (5% of ωB97M-V's).", "of_which_eV": {"zero-point": -0.1, "spin–orbit": -0.01}, "dissociation_energy_of_MoO2Et⁺_into_these_in_ωB97M-V_eV": 5.41}, {"dissociative ionisation": "e⁻ + MoO2Et → Mo(O)Et + O⁺ + 2 e⁻", "eV": {"ωB97M-V": 20.43, "PBE0-D3(BJ)": 20.42, "r²SCAN-D4": 20.67, "B2GP-PLYP-D3(BJ)": 20.68, "CCSD(T)": 20.4}, "agreement": "They agree on its sign, and span 0.28 eV (1% of ωB97M-V's).", "of_which_eV": {"zero-point": -0.12, "spin–orbit": 0.0}, "dissociation_energy_of_MoO2Et⁺_into_these_in_ωB97M-V_eV": 12.17}, {"dissociative attachment": "e⁻ + MoO2Et → Mo(O)Et⁻ + O", "eV": {"ωB97M-V": 5.62, "PBE0-D3(BJ)": 5.79, "r²SCAN-D4": 6.21, "B2GP-PLYP-D3(BJ)": 6.11, "CCSD(T)": 5.82}, "agreement": "They agree on its sign, and span 0.59 eV (10% of ωB97M-V's).", "of_which_eV": {"zero-point": -0.14, "spin–orbit": -0.02}, "dissociation_energy_of_MoO2Et⁻_into_these_in_ωB97M-V_eV": 8.35}, {"dissociative attachment": "e⁻ + MoO2Et → Mo(O)Et + O⁻", "eV": {"ωB97M-V": 5.18, "PBE0-D3(BJ)": 5.23, "r²SCAN-D4": 5.5, "B2GP-PLYP-D3(BJ)": 5.66, "CCSD(T)": 5.51}, "agreement": "They agree on its sign, and span 0.48 eV (9% of ωB97M-V's).", "of_which_eV": {"zero-point": -0.12, "spin–orbit": 0.0}, "dissociation_energy_of_MoO2Et⁻_into_these_in_ωB97M-V_eV": 7.91}, {"ion pair": "e⁻ + MoO2Et → Mo(O)Et⁺ (rearranged) + O⁻ + e⁻", "eV": {"ωB97M-V": 12.21, "PBE0-D3(BJ)": 12.54, "r²SCAN-D4": 12.84, "B2GP-PLYP-D3(BJ)": 12.71, "CCSD(T)": 12.66}, "agreement": "They agree on its sign, and span 0.63 eV (5% of ωB97M-V's).", "of_which_eV": {"zero-point": -0.1, "spin–orbit": -0.01}}]}, {"parts": [{"species": "MoO2", "name": "molybdenum dioxide", "spins": {"MoO2": "triplet", "MoO2⁺": "doublet", "MoO2⁻": "quartet"}, "in_ωB97M-V_eV": {"adiabatic ionisation energy": 8.63, "adiabatic electron affinity": 2.09}}, {"species": "C2H5", "name": "ethyl radical", "spins": {"C2H5": "doublet", "C2H5⁺": "singlet", "C2H5⁻": "singlet"}, "in_ωB97M-V_eV": {"adiabatic ionisation energy": 7.99, "adiabatic electron affinity": -0.24}}], "thresholds": [{"bond dissociation energy at 0 K": "MoO2Et → MoO2 + C2H5", "eV": {"ωB97M-V": 3.1, "PBE0-D3(BJ)": 3.07, "r²SCAN-D4": 3.0, "B2GP-PLYP-D3(BJ)": 3.13, "CCSD(T)": 3.16}, "agreement": "They agree on its sign, and span 0.16 eV (5% of ωB97M-V's).", "of_which_eV": {"zero-point": -0.15, "spin–orbit": 0.0}}, {"dissociative ionisation": "e⁻ + MoO2Et → MoO2⁺ + C2H5 + 2 e⁻", "eV": {"ωB97M-V": 11.73, "PBE0-D3(BJ)": 11.75, "r²SCAN-D4": 11.65, "B2GP-PLYP-D3(BJ)": 11.73, "CCSD(T)": 11.62}, "agreement": "They agree on its sign, and span 0.13 eV (1% of ωB97M-V's).", "of_which_eV": {"zero-point": -0.14, "spin–orbit": 0.0}, "dissociation_energy_of_MoO2Et⁺_into_these_in_ωB97M-V_eV": 3.46}, {"dissociative ionisation": "e⁻ + MoO2Et → MoO2 + C2H5⁺ + 2 e⁻", "eV": {"ωB97M-V": 11.09, "PBE0-D3(BJ)": 11.23, "r²SCAN-D4": 11.28, "B2GP-PLYP-D3(BJ)": 11.22, "CCSD(T)": 11.25}, "agreement": "They agree on its sign, and span 0.19 eV (2% of ωB97M-V's).", "of_which_eV": {"zero-point": -0.11, "spin–orbit": 0.0}, "dissociation_energy_of_MoO2Et⁺_into_these_in_ωB97M-V_eV": 2.83}, {"dissociative attachment": "e⁻ + MoO2Et → MoO2⁻ + C2H5", "eV": {"ωB97M-V": 1.01, "PBE0-D3(BJ)": 1.01, "r²SCAN-D4": 1.03, "B2GP-PLYP-D3(BJ)": 1.26, "CCSD(T)": 1.09}, "agreement": "They agree on its sign, and span 0.25 eV (25% of ωB97M-V's).", "of_which_eV": {"zero-point": -0.17, "spin–orbit": 0.0}, "dissociation_energy_of_MoO2Et⁻_into_these_in_ωB97M-V_eV": 3.74}, {"dissociative attachment": "e⁻ + MoO2Et → MoO2 + C2H5⁻", "eV": {"ωB97M-V": 3.34, "PBE0-D3(BJ)": 3.46, "r²SCAN-D4": 3.44, "B2GP-PLYP-D3(BJ)": 3.47, "CCSD(T)": 3.38}, "agreement": "They agree on its sign, and span 0.13 eV (4% of ωB97M-V's).", "of_which_eV": {"zero-point": -0.19, "spin–orbit": 0.0}, "dissociation_energy_of_MoO2Et⁻_into_these_in_ωB97M-V_eV": 6.07}, {"ion pair": "e⁻ + MoO2Et → MoO2⁻ + C2H5⁺ + e⁻", "eV": {"ωB97M-V": 9.0, "PBE0-D3(BJ)": 9.18, "r²SCAN-D4": 9.32, "B2GP-PLYP-D3(BJ)": 9.35, "CCSD(T)": 9.18}, "agreement": "They agree on its sign, and span 0.35 eV (4% of ωB97M-V's).", "of_which_eV": {"zero-point": -0.13, "spin–orbit": 0.0}}]}], "notes": ["In ωB97M-V the lowest dissociative ionisation here is e⁻ + MoO2Et → MoO2 + C2H5⁺ + 2 e⁻, at 11.09 eV. It's the lowest in the other methods too.", "In ωB97M-V the lowest dissociative attachment here is e⁻ + MoO2Et → MoO2⁻ + C2H5, at 1.01 eV. It's the lowest in the other methods too."]}, "structures": [{"species": "MoO2Et", "spin": "doublet", "⟨S²⟩_in_ωB97M-V": 0.75, "in_ωB97X-D3(BJ)": {"parts": [{"part": "Mo", "count": 1, "Hirshfeld_charge_e": 0.78, "Hirshfeld_spin": 0.86}, {"part": "O", "count": 2, "distances_Å": {"Mo–O": 1.686}, "Hirshfeld_charge_e": -0.39, "Hirshfeld_spin": 0.03}, {"part": "Et", "count": 1, "distances_Å": {"Mo–C": 2.097}, "Hirshfeld_charge_e": 0.01, "Hirshfeld_spin": 0.08}], "angles_degrees": {"C–Mo–O": [112], "O–Mo–O": [118]}, "zero_point_energy_eV": 1.918, "atoms_Å": "Mo 0.000 0.000 0.000; O -0.162 0.971 -1.369; O -1.410 -0.582 0.718; C 2.205 -0.712 0.771; C 1.436 -1.507 -0.259; H 1.638 0.239 1.137; H 2.367 -1.228 1.716; H 3.130 -0.271 0.406; H 1.124 -2.492 0.075; H 1.899 -1.537 -1.241"}}, {"species": "MoO2Et⁺", "spin": "singlet", "spins_relaxed": ["singlet", "triplet"], "starts_relaxed": {"by the learned potential": 26, "by DFT": 3}, "in_ωB97X-D3(BJ)": {"parts": [{"part": "Mo", "count": 1, "Hirshfeld_charge_e": 1.17}, {"part": "O", "count": 2, "distances_Å": {"Mo–O": 1.649}, "Hirshfeld_charge_e": -0.23}, {"part": "Et", "count": 1, "distances_Å": {"Mo–C": 2.056}, "Hirshfeld_charge_e": 0.29}], "angles_degrees": {"C–Mo–O": [109], "O–Mo–O": [110]}, "zero_point_energy_eV": 1.924, "atoms_Å": "Mo 0.000 0.000 0.000; O -0.894 -1.233 -0.633; O 0.117 -0.155 1.638; C 0.367 2.141 -1.142; C -0.932 1.782 -0.428; H 0.907 2.963 -0.675; H 1.169 1.309 -1.131; H 0.245 2.294 -2.214; H -1.145 2.385 0.451; H -1.793 1.672 -1.083"}}, {"species": "MoO2Et⁻", "spin": "singlet", "spins_relaxed": ["singlet", "triplet"], "starts_relaxed": {"by the learned potential": 44, "by DFT": 5}, "in_ωB97X-D3(BJ)": {"parts": [{"part": "Mo", "count": 1, "Hirshfeld_charge_e": 0.58}, {"part": "O", "count": 2, "distances_Å": {"Mo–O": 1.719}, "Hirshfeld_charge_e": -0.5}, {"part": "Et", "count": 1, "distances_Å": {"Mo–C": 2.14}, "Hirshfeld_charge_e": -0.57}], "angles_degrees": {"C–Mo–O": [107], "O–Mo–O": [122]}, "zero_point_energy_eV": 1.816, "atoms_Å": "Mo 0.000 0.000 0.000; O -0.101 0.976 -1.412; O -1.392 -0.626 0.792; C 1.919 -0.871 0.495; C 1.233 -1.678 -0.495; H 0.612 1.105 1.160; H 1.996 -1.235 1.516; H 2.775 -0.274 0.191; H 0.804 -2.631 -0.193; H 1.586 -1.665 -1.524"}}], "notes_on_the_results": {"doubts": ["ωB97M-V is 0.45 eV from CCSD(T) for e⁻ + MoO2Et → Mo(O)Et⁺ (rearranged) + O⁻ + e⁻ (and over 0.35 eV for 1 more threshold), so the main value is unsure.", "CCSD(T) is unsure, since its triples move it by 0.79 eV for e⁻ + MoO2Et → Mo(O)Et + O⁺ + 2 e⁻ (and over 0.6 eV for 1 more threshold).", "The methods disagree on the spin of Mo(O)Et⁺: the triplet is lower in PBE0-D3(BJ) and r²SCAN-D4, by up to 0.12 eV. The relaxed Mo(O)Et⁺ is taken as the singlet in every method.", "The methods disagree on the spin of Mo(O)Et⁻: the quintet is lower in PBE0-D3(BJ) and r²SCAN-D4, by up to 0.18 eV. The relaxed Mo(O)Et⁻ is taken as the triplet in every method.", "In the reference determinant of B2GP-PLYP-D3(BJ), Mo(O)Et⁻ is a mixture of spins (⟨S²⟩ is 2.22, against 2.00 for a pure triplet), which makes B2GP-PLYP-D3(BJ) less sure.", "In the reference determinant of B2GP-PLYP-D3(BJ), MoO2⁺ is a mixture of spins (⟨S²⟩ is 0.91, against 0.75 for a pure doublet), which makes B2GP-PLYP-D3(BJ) less sure."]}, "run_times": ["ωB97X-D3(BJ) relaxations of a neutral species, with its vibrations, and its single points in four functionals and with spin–orbit coupling, and its ions at that structure, its Hartree–Fock orbitals and its dipole in small fields, in PySCF, 5 runs (1 to 10 atoms): 36 to 1,117 s each on 4 vCPUs (AMD EPYC, Intel Xeon).", "CCSD(T) in a quadruple-zeta basis, in PySCF, 12 runs (9 to 10 atoms): 79 to 1,610 s each on 16 vCPUs (AMD EPYC, Intel Xeon).", "search over the ions' shapes, conformers and spins, with the learned potential OrbMol-v2, 4 runs (3 to 10 atoms): 17 to 58 s each on 4 vCPUs (AMD EPYC).", "ωB97X-D3(BJ) relaxations of a cation, with its vibrations, and its single points in four functionals and with spin–orbit coupling, in PySCF, 5 runs (1 to 10 atoms): 7 to 983 s each on 4 vCPUs (AMD EPYC).", "ωB97X-D3(BJ) relaxations of an anion, with its vibrations, and its single points in four functionals and with spin–orbit coupling, in PySCF, 5 runs (1 to 10 atoms): 10 to 1,366 s each on 4 vCPUs (AMD EPYC, Intel Xeon).", "search over shapes, conformers and spins, with the learned potential OrbMol-v2 (9 atoms): 22 s on 4 vCPUs (AMD EPYC).", "CCSD(T) in a quadruple-zeta basis, in PySCF, 6 runs (1 to 7 atoms): 5 to 39 s each on 4 vCPUs (AMD EPYC).", "CCSD(T) in a quadruple-zeta basis, in PySCF, 3 runs (3 atoms): 150 to 441 s each on 8 vCPUs (AMD EPYC, Intel Xeon)."]}